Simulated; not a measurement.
{"formula": "TlCaTiCl6", "space_group": "C2/c", "property": "magnetic ground state among collinear orders", "method": {"name": "r²SCAN+U+rVV10 (U = 1.4 eV on Ti)", "program": "dft", "known_error": "On oxides and halides with a U in our tests, it told rightly whether a magnet has a net moment or is an antiferromagnet in 158 of 184, missed measured ordered moments by 0.3 μB on average, and gave an order to 10 of 11 that really have none. Its competing phases and elements may have used any of our builds. Put on one zero, their energies agreed within 0.13 meV per atom in nine of ten, but about one magnetic run in fifty ended in another state."}, "notes": ["The moments are spins alone, and a site's is that within a sphere whose radius is about 0.4 of its atom's shortest bond.", "The values with spin–orbit coupling rest on a further run, with no atom moved and the spins started along c. All the others leave it out.", "In our tests on five chlorides and bromides, the gap in r²SCAN with a U was up to 1.5 eV too narrow.", "A U can give moments to a compound with one d electron that really has none, as it does the metal SrVO₃, and VO₂, whose ions really pair.", "With a U, an order of the d orbitals can distort a crystal far more than it really does."], "caution": "Some of these results are doubtful; see the notes after them.", "structure": {"cell": {"a": 6.825, "b": 11.694, "c": 13.176, "beta": 90.46}, "sites": [["Tl", "4a", 0, 0, 0], ["Ca", "4e", 0, 0.3322, 0.25], ["Ti", "4e", 0, 0.6681, 0.25], ["Cl", "8f", 0.1285, 0.4849, 0.859], ["Cl", "8f", 0.1653, 0.1954, 0.8599], ["Cl", "8f", 0.209, 0.1774, 0.3589]], "relaxed_in": "r²SCAN+U+rVV10 (U = 1.4 eV on Ti)", "starting_structure": "a calculated one from the Alexandria database"}, "values": {"magnetic_order": "ferromagnetic", "kind_of_order_is_decided_in_this_method": false, "net_moment_μB_per_formula_unit": 1.0, "magnetisation_T": 0.044, "site_moments_μB": {"Ti": 0.84}, "with_spin_orbit": {"sizes_of_spin_moments_μB": {"Ti": 0.84}, "net_spin_moment_μB_per_formula_unit": 1.0}, "without_it_on_the_same_k_points": {"sizes_of_spin_moments_μB": {"Ti": 0.84}, "net_spin_moment_μB_per_formula_unit": 1.0}, "list_of_orders": [{"order": "spins opposed in half of the Ti–Ti pairs at 6.77 Å and half at 7.64 Å", "energy_meV_per_magnetic_atom": -0.1}, {"order": "spins opposed in none of the Ti–Ti pairs at 6.77 Å and all at 7.64 Å", "energy_meV_per_magnetic_atom": 0.0}, {"order": "spins opposed in none of the Ti–Ti pairs at 6.77 Å and half at 7.64 Å", "energy_meV_per_magnetic_atom": 0.0}, {"order": "spins opposed in half of the Ti–Ti pairs at 6.77 Å and all at 7.64 Å", "energy_meV_per_magnetic_atom": 0.0}, {"order": "parallel spins", "energy_meV_per_magnetic_atom": 0}, {"order": "spins opposed in all of the Ti–Ti pairs at 6.77 Å and none at 7.64 Å", "energy_meV_per_magnetic_atom": 0.0}]}, "ground_state": {"method": "r²SCAN+U+rVV10", "program": "dft", "energy_above_hull_meV_per_atom": 33}, "notes_on_the_results": {"notes": ["By their coarse meshes of k-points, the list's energies can be several meV off.", "The lowest orders that were compared lie within 1 meV per magnetic atom of each other, so in this method the crystal would order only below about 10 K, if at all, unless other pairs of spins couple more strongly.", "The crystal's relaxation began in space group P-31c with 18 atoms in the primitive cell, and didn't keep that symmetry.", "The magnetic order is undecided, since the lowest states are too close to rank with confidence. One of them has opposed spins and no net moment, and the values are for another.", "This is the lowest state found from ten collinear starts. The list's distances and energies, per Ti, are from rougher runs with fewer k-points, on the structure relaxed from parallel spins. The differences below zero are too small for those runs to tell, and the lowest had no final run. The gap depends on the order: in r²SCAN+U+rVV10 and on the same k-points, another state, with opposed spins and no net moment, has a gap that is 0.11 eV wider. The list leaves out further states, from 0.0 up.", "The electrons with a U may settle in several states, and this is the lowest that a search found in this cell. The orbitals with a U have less symmetry than the starting structure, and the atoms were free to follow. A run that starts from free atoms' orbitals, with high parallel spins, ends instead in a metal. That lies 48 meV per atom above the lowest state that a search of the orbitals finds, with both on a starting guess that a learned potential had relaxed and DFT hadn't."]}}